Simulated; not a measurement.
{"formula": "RbKSnSe2S", "space_group": "P-1", "property": "orbital make-up of the electronic states", "method": {"name": "r²SCAN+rVV10, with Löwdin's projections of the states", "program": "our DFT code", "known_error": "In our tests on 61 crystals, our DFT code and VASP agreed within 0.05 eV on a centre and 1 point on a share nine times in ten, but another choice of orbitals often changes a share by 10 to 60% of itself, and typically moves a centre by 0.1 eV, or by 0.3 for an early metal's d and 0.7 for a metal's p."}, "notes": ["Our DFT code projects the states on free atoms' orbitals, made orthogonal by Löwdin's method, and our own script averages over energy, so counts and shares are approximate.", "A shell's centre is the mean energy of the middle 80% of its filled states, over all its element's atoms, and its marks are the means around their 10% and 90% points. Its count includes its share of the bonds, so a formally empty shell has one too.", "Energies are from the valence-band top, and states are counted down to −17 eV. A shell may have gaps between its marks, so its centre is a mean and needn't be a level. Weight in a distant band can pull a mark far out, and the centre too.", "The shares of the highest filled and the lowest empty state are means over any states that are degenerate with them. Those within 0.3 eV can differ, since a flatter band nearby can outweigh that state.", "The rest of the states lies in shells that aren't named, such as most elements' outer s, or in no orbital, as between the atoms. At the lowest empty state it is so large that the named shells are a poor description. Most metals' empty p shells aren't projected on, so their neighbours' counts and shares take in part of that weight.", "These states are calculated without spin–orbit coupling, which would split Rb 4p, Se 4p and Sn 5p.", "The remaining notes are on the crystal's structure and ground state.", "The gap in r²SCAN+rVV10 is typically 20 to 30% too narrow, by our tests."], "values": {"filled_shells": {"Rb 4p": {"electrons_per_atom": 6.0, "centre_eV": -10.13, "lower_mark_eV": -10.3, "upper_mark_eV": -10.0}, "K 3p": {"electrons_per_atom": 6.0, "centre_eV": -12.9, "lower_mark_eV": -13.0, "upper_mark_eV": -12.7}, "Sn 5s": {"electrons_per_atom": 1.2, "centre_eV": -7.64, "lower_mark_eV": -13.0, "upper_mark_eV": -5.7}, "Sn 5p": {"electrons_per_atom": 2.1, "centre_eV": null, "lower_mark_eV": null, "upper_mark_eV": -1.9}, "Se 4p": {"electrons_per_atom": 4.8, "centre_eV": -1.38, "lower_mark_eV": -4.1, "upper_mark_eV": -0.2}, "S 3p": {"electrons_per_atom": 5.0, "centre_eV": -1.22, "lower_mark_eV": -3.5, "upper_mark_eV": -0.4}}, "shares_within_0.3_eV_of_the_valence_band_top_percent": {"Se 4p": 88, "S 3p": 9, "the rest": 3}, "shares_within_0.3_eV_of_the_conduction_band_bottom_percent": {"Se 4p": 37, "Sn 5s": 30, "S 3p": 11, "Sn 5p": 5, "the rest": 17}, "shares_of_the_highest_filled_state_percent": {"Se 4p": 81, "S 3p": 16, "Sn 5p": 1, "the rest": 2}, "shares_of_the_lowest_empty_state_percent": {"Se 4p": 23, "Sn 5s": 19, "S 3p": 12, "the rest": 46}}, "structure": {"cell": {"a": 6.951, "b": 7.63, "c": 8.552, "alpha": 75.8, "beta": 73.38, "gamma": 66.11}, "sites": [["Rb", "2i", 0.1561, 0.4687, 0.178], ["K", "2i", 0.4106, 0.7808, 0.3843], ["Sn", "2i", 0.1493, 0.9316, 0.8026], ["Se", "2i", 0.1391, 0.1851, 0.5583], ["Se", "2i", 0.2371, 0.0375, 0.0355], ["S", "2i", 0.3446, 0.6045, 0.7727]], "relaxed_in": "r²SCAN+rVV10", "starting_structure": "a calculated one from the Open Quantum Materials Database"}, "ground_state": {"method": "r²SCAN+rVV10", "program": "our DFT code", "energy_above_hull_meV_per_atom": 5, "magnetic_order": "none"}, "notes_on_the_results": {"notes": ["Part of Sn 5p lies far down, among the s bands, which pull its lower mark down to −11.9 eV, and can pull its centre too, which comes out at −4.74 eV, so neither is given as a value.", "The highest energy at which Rb 4p holds most of the states is −9.93 eV, and the next band begins 3.50 eV above that. The highest energy at which K 3p holds most of the states is −12.73 eV, and the next band begins 0.40 eV above that."]}, "run_times": {"this_property": ["Our DFT code, r²SCAN+rVV10 single point with density of states (12 atoms, 48 k-points, 504-point k-mesh for the density of states): 68 s on 16 vCPUs (Intel Xeon)."]}}